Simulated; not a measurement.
{"formula": "Ba2YNbO6", "space_group": "C2/m", "property": "elastic stiffness", "method": {"name": "r²SCAN, from the stresses under small strains with the atoms relaxed, at 0 K", "program": "dft", "known_error": "In our tests of r²SCAN on semiconductors and insulators without moments, the bulk modulus was typically 6% from the measured one (167 crystals), and the shear modulus 4%, mostly too high (57)."}, "notes": ["The remaining notes are on the crystal's structure and ground state.", "In a wide-gap oxide of Ti, V, Nb, Ta, Mo or W, the gap in r²SCAN is typically 0 to 15% below the measured edge of absorption, by our tests."], "caution": "Some of these results are doubtful; see the notes after them.", "structure": {"cell": {"a": 10.343, "b": 5.973, "c": 5.992, "beta": 125.34}, "sites": [["Ba", "4i", 0.2497, 0, 0.7487], ["Y", "2a", 0, 0, 0], ["Nb", "2d", 0, 0.5, 0.5], ["O", "4i", 0.2646, 0, 0.2274], ["O", "8j", 0.0191, 0.2639, 0.2841]], "relaxed_in": "r²SCAN", "starting_structure": "a calculated one from the Alexandria database"}, "values": {"bulk_modulus_GPa": null, "shear_modulus_GPa": null, "young_modulus_GPa": null, "poisson_ratio": null, "elastically_stable": null, "elastic_constants_GPa": null, "density_g_per_cm3": 6.08}, "measured": ["The measured isotropic Young's modulus is 217 ± 15 GPa, by nanoindentation, on a polycrystal, for the crystal whose published structure has space group Fm-3m (Solodovnikov et al., Ceramics International, 2026).", "Crystals usually soften as they warm, so a modulus that is measured at room temperature tends to lie below the true one at 0 K.", "Measured on YBa2NbO6 (Fm-3m): density 6.11 g/cm³."], "ground_state": {"method": "r²SCAN", "program": "dft", "energy_above_hull_meV_per_atom": 0, "magnetic_order": "none"}, "notes_on_the_results": {"notes": ["A strain of about 1% moves atoms by up to 0.28 Å, too far for the stresses to be taken as linear in it, so there are no reliable elastic constants. The crystal is very soft along that motion, or unstable. Atoms of the site O2, counting that element's sites in the structure's order, move furthest, one of them roughly along [112], under the strain ε₅ = +1.5%, ε₆ = −1.5% (x along a and y in the plane of a and b).", "A linear fit to the stresses all the same gives, in GPa, C₁₁ = 254, C₁₂ = 83.4, C₁₃ = 96.9, C₂₂ = 243, C₂₃ = 103, C₃₃ = 248, C₄₄ = 58.1, C₅₅ = 60.9, C₆₆ = 67.8, C₁₅ = 1.7, C₂₅ = −5.5, C₃₅ = −1.9, C₄₆ = −0.2 (atoms relaxed under strains of about 1%, x along a and y in the plane of a and b). Hill's mean of those gives a bulk modulus of 146 GPa and a shear modulus of 67.5 GPa. These numbers may be far off, and don't count as results."]}, "run_times": {"this_property": ["r²SCAN relaxation in a fixed cell for the elastic constants, 8 runs (10 atoms, 5×5×5 k-mesh): from 10 s (3 steps) to 30 s (7 steps) on 16 vCPUs (Intel Xeon), summing to 2.3 min."]}}